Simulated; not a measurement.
{"material": "SnP", "structure_type": "space group I4mm", "space_group": "I4mm (107)", "method": "Plane-wave PAW DFT, on a perfect, fully ordered crystal. r²SCAN, PBEsol and RPBE each relaxed it at 0 K within its space group, and searched its primitive cell for a lower electronic or magnetic state. Each keeps its own lattice. The main method is r²SCAN, whose lattice and moments any further method takes, with no such search. Spin–orbit coupling is left out unless it's named. The linearised Boltzmann equation was solved with harmonic phonons and their couplings from density-functional perturbation theory. It leaves out thermal expansion, anharmonicity, defects, and scattering by other electrons or by spins. A mean resistivity is that of the mean conductivity. A mean free path is the Fermi surface's ρλ over the resistivity, unless it's weighted by the current.", "lab_check": "This method missed its lab check. At room temperature the main method differed from the measured phonon-limited resistivities of 10 compounds by a factor of 1.6 on average (7 too low). Studies of one compound can differ by 70%. It differed from 16 less certain values, most of which include defects' resistance, by a factor of 1.9 on average (15 too low).", "conventional_cell_by_method": {"r²SCAN": {"a_A": 3.8349, "c_A": 6.0861}, "PBEsol": {"a_A": 3.8212, "c_A": 5.9336}, "RPBE": {"a_A": 3.8905, "c_A": 6.2054}}, "primitive_cell_in_r²SCAN": {"vectors_A": [[-1.9175, 1.9175, 3.043], [1.9175, -1.9175, 3.043], [1.9175, 1.9175, -3.043]], "fractional_sites": [["Sn", 0.9998, 0.9998, 0.0], ["P", 0.4284, 0.4284, 0.0]]}, "by_method": {"r²SCAN": {"resistivity_uohm_cm": {"295 K": {"along a": 5.99, "along c": 47.1, "mean": 8.45}, "373 K": {"along a": 7.8, "along c": 61.0, "mean": 11.0}, "673 K": {"along a": 14.6, "along c": 112.0, "mean": 20.5}}, "at_295_K": {"mean_free_path_nm": {"along a": 15.0, "along c": 15.0}, "current_weighted_mean_free_path_nm": {"along a": 15.6, "along c": 14.3}}, "on_the_0_K_Fermi_surface": {"electron_phonon_coupling": 0.371, "transport_coupling": {"along a": 0.437, "along c": 0.367}, "log_mean_phonon_meV": 18.0, "squared_plasma_energy_eV2": {"along a": 78.0, "along c": 8.3}}}, "PBEsol": {"resistivity_uohm_cm": {"295 K": {"along a": 5.5, "along c": 27.9, "mean": 7.51}, "373 K": {"along a": 7.16, "along c": 36.2, "mean": 9.78}, "673 K": {"along a": 13.4, "along c": 67.6, "mean": 18.3}}, "at_295_K": {"mean_free_path_nm": {"along a": 16.2, "along c": 15.2}, "current_weighted_mean_free_path_nm": {"along a": 16.7, "along c": 15.7}}, "on_the_0_K_Fermi_surface": {"electron_phonon_coupling": 0.358, "transport_coupling": {"along a": 0.394, "along c": 0.344}, "log_mean_phonon_meV": 16.9, "squared_plasma_energy_eV2": {"along a": 77.1, "along c": 13.2}}}, "RPBE": {"resistivity_uohm_cm": {"295 K": {"along a": 7.56, "along c": 68.2, "mean": 10.7}, "373 K": {"along a": 9.8, "along c": 87.8, "mean": 13.9}, "673 K": {"along a": 18.2, "along c": 161.0, "mean": 25.8}}, "at_295_K": {"mean_free_path_nm": {"along a": 12.1, "along c": 12.0}, "current_weighted_mean_free_path_nm": {"along a": 12.5, "along c": 11.4}}, "on_the_0_K_Fermi_surface": {"electron_phonon_coupling": 0.412, "transport_coupling": {"along a": 0.484, "along c": 0.413}, "log_mean_phonon_meV": 16.4, "squared_plasma_energy_eV2": {"along a": 69.9, "along c": 6.6}}}, "r²SCAN with spin–orbit coupling": {"resistivity_uohm_cm": {"295 K": {"along a": 6.04, "along c": 47.5, "mean": 8.52}, "373 K": {"along a": 7.86, "along c": 61.4, "mean": 11.1}, "673 K": {"along a": 14.7, "along c": 113.0, "mean": 20.7}}, "at_295_K": {"mean_free_path_nm": {"along a": 14.9, "along c": 14.9}, "current_weighted_mean_free_path_nm": {"along a": 15.5, "along c": 14.2}}, "on_the_0_K_Fermi_surface": {"electron_phonon_coupling": 0.373, "transport_coupling": {"along a": 0.439, "along c": 0.369}, "log_mean_phonon_meV": 18.0, "squared_plasma_energy_eV2": {"along a": 77.8, "along c": 8.28}}}}, "mean_resistivity_at_295_K": {"range_across_methods_as_percent_of_their_mean": 37.0, "over_copper's_in_the_same_functional": {"r²SCAN": 5.09, "PBEsol": 4.63, "RPBE": 5.76, "r²SCAN with spin–orbit coupling": 5.14}}, "convergence_in_r²SCAN_at_295_K": {"meshes": {"electrons": [20, 20, 20], "phonons": [5, 5, 5], "scattering": [20, 20, 20]}, "compared_with": {"electrons": [35, 35, 35], "phonons": [7, 7, 7], "scattering": [28, 28, 28]}, "largest_change_of_the_resistivity_along_an_axis_percent": -0.1}, "run_times": ["r²SCAN relaxation of the crystal, with a search for lower electronic states, in the DFT code (2 atoms): 264 s on 32 vCPUs (AMD EPYC 9755).", "PBEsol relaxation of the crystal, with a search for lower electronic states, in the DFT code (2 atoms): 148 s on 32 vCPUs (Intel Xeon).", "RPBE relaxation of the crystal, with a search for lower electronic states, in the DFT code (2 atoms): 66 s on 32 vCPUs (AMD EPYC).", "r²SCAN phonons and phonon-limited resistivity, in the DFT code, 2 runs (2 atoms): 314 to 855 s each on 32 vCPUs (AMD EPYC, Intel Xeon).", "PBEsol phonons and phonon-limited resistivity, in the DFT code, 2 runs (2 atoms): 198 to 498 s each on 32 vCPUs (AMD EPYC).", "RPBE phonons and phonon-limited resistivity, in the DFT code, 2 runs (2 atoms): 370 to 473 s each on 32 vCPUs (Intel Xeon).", "r²SCAN with spin–orbit coupling phonons and phonon-limited resistivity, in the DFT code, 2 runs (2 atoms): 3,187 to 3,205 s each on 32 vCPUs (AMD EPYC 9755).", "r²SCAN phonons and phonon-limited resistivity, in the DFT code (2 atoms): 340 s on one H100."]}